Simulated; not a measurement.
{"step": "Rh(cod)(Cp)* → Rh(cyclo[CCHCHCHCH])(cod)* + H*", "covered_by": "(Cp)*, 2 in the cell, or 1.3 a nm²", "abbreviations": {"cod": "1,5-cyclooctadiene, C8H12", "Cp": "cyclopentadienyl, C5H5"}, "face": "Rh(111)", "about": "Part of a network of reactions for the thermal atomic layer deposition of Rh on itself. The slab was cut from the crystal at rev-vdW-DF2's lattice (a = 3.811 Å), and is 6.6 Å thick, with its lowest 50% of atoms held. In rev-vdW-DF2's tests of this slab with Cl, CO and an adatom, a finer k-mesh than the energies' moved an energy of adsorption by up to 0.01 eV (0.6%), a wider cell (where the site was the same) by 0.04 eV (2.1%), and more held layers by 0.06 eV (3.0%), where the percentages are of those energies' mean size. The clean slab has no moment in rev-vdW-DF2, but r²SCAN+rVV10 has a magnetic state that is 3 meV an atom lower, which isn't used.", "method": "Plane-wave PAW DFT in our DFT code. rev-vdW-DF2 made the structures and vibrations, from starts that learned potentials proposed, and r²SCAN+rVV10, optB88-vdW and RPBE are single points on those structures. optB88-vdW is close kin to rev-vdW-DF2, so their agreement shows little. RPBE has no dispersion, so it binds large fragments too weakly, to the slab and to each other. A star marks what is adsorbed. Energies are electronic, with no zero-point energy unless they say so. PET-MAD ran with D3 dispersion. The slab is Rh100, with its lowest 50 atoms held, in a cell of 1.57 nm² by 27.5 Å, with a dipole correction. Its k-mesh is 2×2 shifted for structures and 3×3 for energies, which are extrapolated from a Gaussian smearing of 0.2 eV. Each energy had a search for lower electronic states. rev-vdW-DF2's also tested for a magnet, and the other methods have spin only where it found one. In a bond or a structure the slab's atoms are marked (s) and the layer's (l), and z is from the slab's highest atom under the layer alone. Atoms count as bonded within 1.22 times the sum of their covalent radii plus 0.1 Å, and hollows of different stacking aren't told apart. Wavenumbers are with the slab held still, so by the reduced mass the stretch of a bond to one of its atoms is too low, by up to about half where that atom is much the lighter. The layer is held still too, so the stretch of a heavy atom's bond to one of its light atoms can be several times too low. The layer's copies are spectators, and whatever the equation names is added to them. Every structure has that same count, which stay whole on the slab but are arranged anew, and its energy is taken against the layer alone, as its own search arranged it, which needn't be the lowest way. What is added can squeeze the spectators into the rest of a small cell, which can cost more than on a wide face at this coverage. Only a metal atom that is added, bare or in a complex, may bond to spectators, and not if one of its ligands is their like. Any other bond to one counts as another species, and so as another step. Whether such a layer would form, or last at a process's temperature, isn't tested here. Each reactant and product is at its lowest found, in a cell of its own with the whole layer. But Rh(cod)(Cp)* was sought by landing the free molecule, so a lower form may lie behind a barrier. A path may pass through such a form, and the values still count from the given one.", "the_layer_alone_in_rev-vdW-DF2": {"copies_by_their_bonds": {"C to 1 Rh (×5)": 2}}, "search": "The learned potential PET-MAD began 18 scans and 40 guesses with the bonds half made, tried tops in 64 further arrangements of the spectators, and refined the lowest. DFT tried 3 of its lowest paths, and a lower one may exist. Moves between sites, of the spectators too, are taken to be faster than the step.", "known_errors": ["Against 15 barriers of small molecules on Ru, Rh, Ir and NiAl, derived from measurements (three are those of functionals that match molecular beams, one of them RPBE), the mean absolute error was 0.41 eV (46% of the mean size) in rev-vdW-DF2, 0.50 (55%) in r²SCAN+rVV10, 0.35 (39%) in optB88-vdW and 0.16 (18%) in RPBE. On average rev-vdW-DF2 put the 7 from the gas 0.56 eV (77%) too low, the 5 splittings on the surface 0.29 eV (31%) too low and the 3 recombinations 0.28 eV (22%) too high. In rev-vdW-DF2, 29 differences between them of over 0.2 eV (0.87 on average) were 58% off, and 86% had the right sign. So rev-vdW-DF2 missed our pass mark (0.2 eV and 25%, with differences under 50% off and 85% right in sign). RPBE met it. Trends between faces are barely tested. No measured case had a halogen, a precursor or a large ligand, or was on Mo or a silicide.", "In all 26 whole reactions that were checked against tabulated enthalpies (of metal halides, carbonyls and RuO₄), all four methods put the way from the gaseous precursor to the film too far uphill, by a mean 1.6 to 1.9 eV a molecule (47% to 57% of the mean size). Their spread doesn't show this error, and how it's shared among the steps is unknown.", "That check is of clean faces. Among spectators only two values were checked, water's binding among O on Ru and CO's barrier to burning among O on Rh (with 0.44 of a layer, against the measured 0.5), and the mean absolute error was 0.18 eV (20% of the mean size) in rev-vdW-DF2, 0.33 (37%) in r²SCAN+rVV10, 0.18 (21%) in optB88-vdW and 0.27 (30%) in RPBE. These are too few for a pass.", "A lower arrangement may exist. A fragment that is no step's reactant has seldom had such a start.", "Of 161 random states and tops on covered faces, a search twice as long from another seed found one lower by over 0.1 eV for 29 (18%), by 1.12 eV at most, and only a higher one for 25. It found one for 1 of the 2 that had none.", "In 14 random cases with no spin in the narrower cells, VASP's r²SCAN+rVV10 gave the saddles' heights over their two ends within 0.008 eV of this program's on average (1.0% of their mean size), and 0.04 eV at worst."], "outcome": "The top is a saddle that was converged on DFT's forces, with a negative curvature along its mode. DFT relaxations from its two sides gave the structures before and after it. Those could stop at 0.05 eV/Å, so either may be a shelf and no true minimum.", "top_above_the_reactants_eV": {"covered": {"rev-vdW-DF2": 0.31, "r²SCAN+rVV10": 0.34, "optB88-vdW": 0.21, "RPBE": 0.4, "range": "0.19 eV, 60% of their mean size (0.13 eV without RPBE)"}, "clean": {"rev-vdW-DF2": 0.51, "r²SCAN+rVV10": 0.53, "optB88-vdW": 0.46, "RPBE": 0.65}}, "top_above_the_free_molecule_eV": {"covered": {"rev-vdW-DF2": -0.88, "r²SCAN+rVV10": -1.22, "optB88-vdW": -0.99, "RPBE": 1.06, "range": "2.28 eV, 220% of their mean size (0.34 eV without RPBE)", "signs": "differ, but only by RPBE's"}, "clean": {"rev-vdW-DF2": -1.04, "r²SCAN+rVV10": -1.4, "optB88-vdW": -1.05, "RPBE": 0.83}}, "rise_of_the_top_from_the_clean_face_eV": {"rev-vdW-DF2": 0.16, "r²SCAN+rVV10": 0.18, "optB88-vdW": 0.05, "RPBE": 0.23, "range": "0.18 eV, 116% of their mean size (0.13 eV without RPBE)", "signs": "agree"}, "rates": {"about": "By transition-state theory, at kT/h over the highest in free energy of the top and the two sides, with no tunnelling, diffusion or count of equivalent paths. Where two fragments meet, a constant is per site, and is to be multiplied by both coverages. The adsorbate's atoms vibrate harmonically on a rigid slab, with imaginary modes and those under 50 cm⁻¹ raised to that, which understates the entropy of what is loosely bound. They leave out the layer's own vibrations and the entropy of its arrangements. The products apart have no energy here, so no rise to them is counted.", "°C": [200, 300, 400], "forward": {"rev-vdW-DF2_zero_point_change_to_the_top_eV": -0.16, "rev-vdW-DF2_prefactor_over_the_top_at_300_°C_per_s": "4.6e+12", "log10_rate_constant_per_s": {"rev-vdW-DF2": [11.1, 11.4, 11.6], "r²SCAN+rVV10": [10.8, 11.1, 11.4], "optB88-vdW": [12.1, 12.2, 12.3], "RPBE": [10.1, 10.5, 10.9], "range": [2.0, 1.7, 1.4], "range_without_RPBE": [1.3, 1.1, 0.9]}}, "from_the_gas": {"about": "Of an ideal gas that is trapped at every collision, and then either leaves or takes this step, on 15 sites a nm². It assumes a free way to where the path begins, which may be a ready hole in the layer, so the real chance may be orders of magnitude lower.", "collisions_per_site_and_s_at_10_Pa": [4900.0, 4400.0, 4100.0], "log10_chance_per_collision_if_the_way_in_is_free": {"rev-vdW-DF2": [0.0, 0.0, 0.0], "r²SCAN+rVV10": [0.0, 0.0, 0.0], "optB88-vdW": [0.0, 0.0, 0.0], "RPBE": [-14.8, -13.0, -11.7], "range": [14.8, 13.0, 11.7], "range_without_RPBE": [0.0, 0.0, 0.0]}}}, "in_rev-vdW-DF2": {"apart": {"Rh(cod)(Cp)*": "C to 1 Rh (×5)", "H*": "H to 3 Rh"}, "along_the_path": {"before": {"eV_against_the_top_on_the_structures_mesh": -0.12, "parting_C30–H31_Å": 1.18, "bonded": "C to 1 Rh; H to 1 Rh"}, "top": {"eV_against_the_top_on_the_structures_mesh": 0.0, "parting_C30–H31_Å": 1.53, "bonded": "C to 1 Rh; H to 2 Rh"}, "after": {"eV_against_the_top_on_the_structures_mesh": -0.32, "parting_C30–H31_Å": 2.46, "bonded": "C to 1 Rh; H to 3 Rh"}}, "at_the_top": {"bonds_to_the_slab_Å": {"C30–Rh(s)": [2.05], "H31–Rh(s)": [1.76, 1.96]}, "own_bonds_Å": {"Rh1–C2": 2.15, "Rh1–C4": 2.13, "C2–C4": 1.42, "C4–C6": 1.51, "C6–C9": 1.54, "Rh1–C12": 2.14, "C9–C12": 1.52, "Rh1–C14": 2.13, "C12–C14": 1.42, "C14–C16": 1.51, "C2–C19": 1.52, "C16–C19": 1.53, "Rh1–C22": 2.22, "Rh1–C24": 2.27, "C22–C24": 1.44, "Rh1–C26": 2.26, "C24–C26": 1.42, "Rh1–C28": 2.26, "C26–C28": 1.44, "Rh1–C30": 2.35, "C22–C30": 1.45, "C28–C30": 1.44}, "bader_charge_e": -0.05, "bader_charges_e": {"Rh1": 0.5, "C2": -0.11, "C4": -0.08, "C6": 0.06, "C9": 0.06, "C12": -0.09, "C14": -0.08, "C16": 0.04, "C19": 0.03, "C22": -0.12, "C24": -0.08, "C26": -0.09, "C28": -0.11, "C30": -0.18}, "work_function_eV": {"the_layer_alone": 4.38, "with_it": 3.81}, "wavenumbers_cm-1": "709i 32 34 44 67 70 94 125 170 186 193 199 245 262 295 325 336 359 377 382 453 454 473 495 562 572 578 672 688 763 768 787 802 810 818 819 825 849 853 859 874 876 946 957 964 979 988 996 1001 1036 1051 1074 1084 1131 1139 1153 1160 1165 1189 1207 1223 1266 1266 1283 1295 1313 1316 1342 1344 1355 1376 1394 1410 1419 1435 1444 1455 2746 2765 2877 2886 2914 2928 2949 2952 2981 3004 3008 3028 3086 3087 3122 3140", "to_the_nearest_spectators_Å": ["H20–H(l) 2.46", "C28–H(l) 2.71"], "structure_Å": "Rh1 0.00 0.00 3.72; C2 1.88 0.94 3.27; H3 1.73 1.56 2.37; C4 1.35 1.46 4.48; H5 0.87 2.44 4.42; C6 1.84 1.08 5.87; H7 1.09 1.45 6.59; H8 2.78 1.61 6.10; C9 1.99 -0.44 6.03; H10 3.01 -0.76 5.76; H11 1.86 -0.71 7.09; C12 0.98 -1.20 5.19; H13 0.20 -1.73 5.76; C14 1.27 -1.71 3.89; H15 0.72 -2.59 3.55; C16 2.60 -1.49 3.21; H17 2.48 -1.83 2.15; H18 3.38 -2.16 3.63; C19 3.05 -0.03 3.20; H20 3.60 0.16 2.25; H21 3.77 0.18 4.01; C22 -1.60 1.31 2.91; H23 -1.41 2.33 2.58; C24 -2.02 0.91 4.22; H25 -2.17 1.57 5.08; C26 -2.15 -0.50 4.22; H27 -2.42 -1.12 5.06; C28 -1.86 -0.97 2.89; H29 -1.86 -2.01 2.56; C30 -1.63 0.16 2.03; H31 -0.37 0.00 1.18; Rh(s) -1.65 0.18 -0.02; Rh(s) 1.06 0.16 -0.14; H(l) 4.74 2.33 2.50; H(l) -4.30 -2.04 2.40"}}, "notes": ["In RPBE the reactant lies above the free molecule at this structure, so barriers and rates from that state mean little there."], "doubts": ["The barrier to getting through the layer from the gas has no estimate here, and may be what limits this step."], "run_times": ["a search for a fragment's layers with the learned potential PET-MAD (160 atoms): 1,438 s on 16 vCPUs (AMD EPYC).", "anneals by molecular dynamics, and relaxations with a learned potential, and not DFT (120 atoms): 133 s on one shared H100.", "relaxations with a learned potential, and not DFT (120 atoms): 1 s on one shared H100.", "rev-vdW-DF2 relaxation of a slab in our DFT code, 4 runs (120 atoms): 124 to 197 s each on 16 vCPUs (AMD EPYC).", "rev-vdW-DF2 single point on a slab in our DFT code, with a search for lower electronic states, 4 runs (120 to 151 atoms): 122 to 3,857 s each on 16 vCPUs (AMD EPYC, Intel Xeon).", "a search for a fragment's poses with the learned potential PET-MAD (131 atoms): 1,422 s on 16 vCPUs (AMD EPYC).", "a search for a step's saddles with the learned potential PET-MAD, 2 runs (131 to 151 atoms): 2,305 to 2,359 s each on 16 vCPUs (AMD EPYC).", "a search for a fragment's poses among spectators with the learned potential PET-MAD (151 atoms): 611 s on 16 vCPUs (AMD EPYC).", "rev-vdW-DF2 search for a saddle and its ends in our DFT code, with the learned potential PET-MAD choosing the steps (151 atoms): 4,150 s on 16 vCPUs (Intel Xeon).", "r²SCAN+rVV10 single point on a slab in our DFT code, with a search for lower electronic states, 2 runs (120 to 151 atoms): 479 to 799 s each on 16 vCPUs (AMD EPYC, Intel Xeon).", "optB88-vdW single point on a slab in our DFT code, with a search for lower electronic states, 2 runs (120 to 151 atoms): 147 to 272 s each on 16 vCPUs (AMD EPYC, Intel Xeon).", "RPBE single point on a slab in our DFT code, with a search for lower electronic states, 2 runs (120 to 151 atoms): 100 to 159 s each on 16 vCPUs (AMD EPYC).", "rev-vdW-DF2 force constants of an adsorbate by finite differences in our DFT code, 6 runs (151 atoms): 1,561 to 7,609 s each on 16 vCPUs (AMD EPYC, Intel Xeon)."]}